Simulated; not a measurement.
{"formula": "CaTeO4", "space_group": "Pbcn", "property": "elastic stiffness", "method": {"name": "r²SCAN, from the stresses under strains of about 1% with the atoms relaxed, at 0 K", "program": "dft", "known_error": "In our tests of r²SCAN on semiconductors and insulators without moments, the bulk modulus was typically 6% from the measured one (167 crystals), and the shear modulus 4%, mostly too high (57)."}, "notes": ["The constants are the independent ones, in Voigt's notation, with x along a and y in the plane of a and b.", "The first three moduli are a polycrystal's, as Hill's means of Reuss's and Voigt's bounds, and they give the sound speeds and the Debye temperature. The hydrostatic bulk modulus is a single crystal's, in the limit of zero pressure. The minimum conductivity is Cahill's estimate of what vibrations alone would carry in the same solid fully disordered, at high temperature, and isn't the crystal's.", "An elastically stable crystal can still have unstable vibrations.", "The values leave out spin–orbit coupling.", "The remaining notes are on the crystal's structure and ground state.", "The gap in r²SCAN is typically 20 to 30% too narrow, by our tests."], "caution": "The crystal's structure or ground state is in some doubt; see the notes after the results.", "structure": {"cell": {"a": 5.233, "b": 12.689, "c": 5.005}, "sites": [["Ca", "4c", 0, 0.1697, 0.25], ["Te", "4c", 0, 0.4278, 0.25], ["O", "8d", 0.2021, 0.4559, 0.572], ["O", "8d", 0.2198, 0.327, 0.1159]], "relaxed_in": "r²SCAN", "starting_structure": "a calculated one from the Materials Project"}, "values": {"bulk_modulus_GPa": 94.7, "shear_modulus_GPa": 44.3, "young_modulus_GPa": 115, "poisson_ratio": 0.3, "elastically_stable": true, "elastic_constants_GPa": {"C11": 113, "C12": 63.7, "C13": 64.6, "C22": 178, "C23": 70.1, "C33": 191, "C44": 56.0, "C55": 59.1, "C66": 25.3}, "density_g_per_cm3": 4.63, "hydrostatic_bulk_modulus_GPa": 91.7, "bulk_modulus_bounds_GPa": [91.7, 97.7], "shear_modulus_bounds_GPa": [41.5, 47.0], "universal_anisotropy_index": 0.72, "bulk_over_shear_modulus": 2.14, "young_moduli_along_x_y_z_GPa": [80.8, 135, 146], "linear_compressibilities_along_x_y_z_per_TPa": [6.13, 2.55, 2.23], "longitudinal_sound_speed_km_per_s": 5.76, "transverse_sound_speed_km_per_s": 3.09, "mean_sound_speed_km_per_s": 3.45, "debye_temperature_K": 428, "minimum_lattice_thermal_conductivity_W_per_m_K": 1.2}, "ground_state": {"method": "r²SCAN", "program": "dft", "energy_above_hull_meV_per_atom": 0, "magnetic_order": "none"}, "notes_on_the_results": {"notes": ["The remaining notes are on the crystal's structure and ground state.", "Learned potentials relaxed some other structures of this formula and put them higher, and DFT didn't calculate them, so one may still be lower."]}, "run_times": {"this_property": ["r²SCAN relaxation in a fixed cell for the elastic constants, 7 runs (24 atoms, 60 k-points): from 12 s (3 steps) to 20 s (5 steps) on 16 vCPUs (AMD EPYC), summing to 2.0 min."]}}